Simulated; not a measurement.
{"formula": "BaGe2", "space_group": "Pnma", "property": "electronic permittivity and Born charges", "method": {"name": "HSE06 perturbation theory, with the ions held, on the structure from r²SCAN", "program": "dft", "known_error": "In our tests of HSE06 on 19 crystals without moments, the electronic permittivity was typically 2% from the measured one, and at worst 35% too low."}, "notes": ["The structure's stability wasn't tested in HSE06."], "caution": "Some of these results are doubtful; see the notes after them.", "values": {"electronic_permittivity": null, "refractive_index": null, "principal_refractive_indices": null, "birefringence": null, "reflectance_below_the_gap": null, "electronic_polarisability_Å3_per_formula_unit": null, "electronic_permittivity_tensor": null, "born_charges_e": null}, "structure": {"cell": {"a": 9.181, "b": 6.844, "c": 11.704}, "sites": [["Ba", "4c", 0.0137, 0.25, 0.1918], ["Ba", "4c", 0.3457, 0.25, 0.9057], ["Ge", "4c", 0.1955, 0.25, 0.4608], ["Ge", "4c", 0.422, 0.25, 0.5908], ["Ge", "8d", 0.1933, 0.0647, 0.6482]], "relaxed_in": "r²SCAN", "starting_structure": "a calculated one from the Materials Project"}, "ground_state": {"method": "r²SCAN", "program": "dft", "energy_above_hull_meV_per_atom": 0, "magnetic_order": "none"}, "notes_on_the_results": {"notes": ["Those differ slightly, which adds to the error of any difference between the runs, and can by itself fail a check.", "The numbers that follow are only as calculated, and are too unsure to count as results. The response to a field didn't converge with the k-points of our usual mesh, and no finer one was run.", "Electronic permittivity ε∞, with the ions held: 10.66 along a, 10.19 along b and 10.15 along c, with a mean of 10.33. Well below the gap and above the vibrations, the mean gives a refractive index of 3.215, and the birefringence is 0.080.", "Born charges in e, as means over directions: Ba1 +2.98 (principal values +2.43, +3.16 and +3.35), Ba2 +2.59 (principal values +2.25, +2.28 and +3.25), Ge1 −1.67 (principal values −2.46, −1.40 and −1.15), Ge2 −1.02 (principal values −1.59, −0.91 and −0.56), Ge3 −1.44 (principal values −2.06, −1.21 and −1.05).", "Where the gap without exact exchange is narrow or closed, as it is here, HSE06's electronic permittivity can be far off.", "The remaining notes are on the crystal's structure and ground state.", "At its size, the gap in r²SCAN is typically 20 to 40% too narrow, by our tests, and can be under half the real one."]}, "run_times": {"this_property": ["HSE06 single point (24 atoms, 12 k-points): 35 s on 16 vCPUs (AMD EPYC).", "HSE06 DFPT permittivity and Born charges with their ground state (24 atoms, 12 k-points): 52 min on 32 vCPUs (AMD EPYC).", "r²SCAN DFPT permittivity and Born charges with their ground state (24 atoms, 12 k-points): 5.0 min on 16 vCPUs (AMD EPYC).", "r²SCAN DFPT permittivity and Born charges with their ground state (24 atoms, 36 k-points, further k-points of its own for the field's response): 3.8 min on 16 vCPUs (AMD EPYC).", "Together these used 30 vCPU-hours."]}}